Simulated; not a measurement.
{"formula": "Sr2Pd12Sb7", "space_group": "P-3", "property": "electric field gradients and quadrupole couplings", "method": {"name": "r²SCAN", "program": "our DFT code", "known_error": "In our tests on 74 crystals, 83 quadrupole couplings of various elements lay typically 10% from the measured ones, and within 25% four times in five, though small ones can be far off."}, "notes": ["The gradients are for atoms at rest. Vzz is the tensor's principal value of largest size. A coupling is the size of eQVzz/h, for the isotope's tabulated quadrupole moment Q (Stone, IAEA, INDC(NDS)-0833, 2021). A site's number counts its element's sites in the structure's order.", "Spin–orbit coupling is left out, which can move the gradients at and beside Sb. In our tests it moved some heavy elements' by next to nothing, and Bi's in Bi₂Se₃ by over half."], "caution": "Some of these results are doubtful; see the notes after them.", "structure": {"cell": {"a": 10.556, "c": 4.362}, "sites": [["Sr", "2d", "1/3", "2/3", 0.2617], ["Pd", "6g", 0.0569, 0.4337, 0.74], ["Pd", "6g", 0.1199, 0.2541, 0.2864], ["Sb", "1a", 0, 0, 0], ["Sb", "6g", 0.1082, 0.7059, 0.7681]], "relaxed_in": "r²SCAN", "starting_structure": "a calculated one from the Alexandria database"}, "values": {"sites": {"Sr": {"Vzz_1e21_V_per_m2": -0.57, "asymmetry": 0.0, "isotope": "87Sr", "quadrupole_coupling_size_MHz": 4.21, "highest_NQR_line_MHz": 0.702}, "Pd1": {"Vzz_1e21_V_per_m2": -1.02, "asymmetry": 0.49, "isotope": "105Pd", "quadrupole_coupling_size_MHz": 16.2, "highest_NQR_line_MHz": 4.66}, "Pd2": {"Vzz_1e21_V_per_m2": 2.63, "asymmetry": 0.81, "isotope": "105Pd", "quadrupole_coupling_size_MHz": 41.9, "highest_NQR_line_MHz": 11.4}, "Sb1": {"Vzz_1e21_V_per_m2": 12.6, "asymmetry": 0.0, "Vzz_axis": "along c", "isotope": "121Sb", "quadrupole_coupling_size_MHz": 166, "highest_NQR_line_MHz": 49.7}, "Sb2": {"Vzz_1e21_V_per_m2": 6.08, "asymmetry": 0.97, "Vzz_axis": "at 32° to its shortest bond (to Pd)", "isotope": "121Sb", "quadrupole_coupling_size_MHz": 79.8, "highest_NQR_line_MHz": 21.2}}}, "ground_state": {"method": "r²SCAN", "program": "our DFT code", "energy_above_hull_meV_per_atom": 8, "magnetic_order": "none"}, "notes_on_the_results": {"notes": ["By Löwdin's projections, Sb1's p orbital along the axis of Vzz holds 1.03 electrons, and the two across it 1.09 each on average; Sb2's p orbital along the axis of Vzz holds 1.12 electrons, and the two across it 1.18 each on average. These counts move charge from anions to cations, so they compare only between sites with like neighbours, and to about 0.03 electron. In our tests an imbalance of under 0.2 electron followed the gradient poorly.", "The gradient at Pd1 and Pd2 is what is left of large parts that cancel. In our repeats of gradients over 0.3 × 10²¹ V/m² that passed our other checks, our DFT code's and VASP's sizes differed by over a quarter at 3 of 36 sites of Pd and 12 of 55 of Pt.", "At Sr, Pd1 and Pd2, a coarser mesh of k-points may change the gradient by up to a quarter, or by 0.04 × 10²¹ V/m² where it is small.", "Where the asymmetry is near 1, Vzz's sign and axis say little.", "The remaining notes are on the crystal's structure and ground state.", "The crystal lies 8 meV per atom above another structure of this formula, one built by analogy with a form of Sr₂Pd₁₂Si₇, in space group P-6."]}, "run_times": {"this_property": ["Our DFT code, r²SCAN single point with electric field gradients, 2 runs (21 atoms): 13 s (300 k-points) and 48 s (468 k-points) on 16 vCPUs.", "Our DFT code, r²SCAN single point (21 atoms, 300 k-points): 25 s on 16 vCPUs (AMD EPYC).", "Together these used 23 vCPU-minutes."]}}